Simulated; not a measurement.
{"formula": "ZnSe", "space_group": "F-43m", "property": "Pockels effect", "method": {"name": "r²SCAN perturbation theory for χ⁽²⁾, the Raman tensors, the Born charges and the vibrations at Γ, in a clamped cell at 0 K and at low optical frequency", "program": "The DFT code, with our own scripts for combining those by Veithen, Gonze and Ghosez's formula", "known_error": "In our tests on ten bulk crystals with gaps over 1.5 eV in r²SCAN, a main entry was typically 16% from the measured one and 0.6 to 1.3 times it, but three or four times off against films of AlN and GaN, and other entries were rougher."}, "notes": ["r is in Voigt's notation, with x, y and z along a, b and c. Symmetry gives the entries that aren't listed, and all change sign in the inverted crystal.", "Each largest value is over all polarisations of the light and directions of the field. The field's sense, which isn't given, is the one that makes r positive, and its parts' signs follow that.", "A field E changes the refractive index n by −n³rE/2.", "A direction in square brackets is a lattice vector's.", "The remaining notes are on the crystal's structure and ground state.", "The gap in r²SCAN is typically 20 to 30% too narrow, by our tests."], "values": {"largest_r_pm_per_V": 2.87, "largest_n3r_pm_per_V": 46.6, "largest_n3r_over_the_permittivity_along_the_field_pm_per_V": 4.92, "of_the_largest_r": {"light_polarised": "along [111]", "field": "along [111]", "electrons_part_pm_per_V": 2.62, "ions_part_pm_per_V": 0.25, "clamped_permittivity_along_the_field": 9.47, "vibrations_that_give_most": [{"frequency_cm-1": 204, "part_pm_per_V": 0.25, "kinetic_energy": "55% on Zn and 45% on Se"}]}, "r_pm_per_V": {"r41": -2.49}, "electrons_parts_pm_per_V": {"r41": -2.27}, "ions_parts_pm_per_V": {"r41": -0.22}, "refractive_index": 2.531}, "measured": ["Measured: refractive index 2.4 (at 2500 nm).", "Measured: refractive index 2.66 (zincblende, wavelength within 546-633 nm).", "Measured: refractive index 2.62."], "structure": {"cell": {"a": 5.666}, "sites": [["Zn", "4a", 0, 0, 0], ["Se", "4c", 0.25, 0.25, 0.25]], "relaxed_in": "r²SCAN", "starting_structure": "a measured one from the Crystallography Open Database"}, "ground_state": {"method": "r²SCAN", "program": "dft", "energy_above_hull_meV_per_atom": 0, "magnetic_order": "none"}, "notes_on_the_results": {"notes": ["The electrons' response keeps r²SCAN's own gap, which is about 1.9 eV on its k-mesh, though a mesh can miss the band edges. The cell is clamped, as above its acoustic resonances, so the part that a piezoelectric strain adds is left out.", "The product n³r is largest for about the same light and field as r.", "The ratio of n³r to the clamped permittivity along the field is largest for about the same light and field as r."]}, "run_times": {"this_property": ["r²SCAN DFPT Raman tensors and χ⁽²⁾ with their ground state (2 atoms, 6×6×6 k-mesh, 8×8×8 k-mesh for the field's response in a reduced basis): 1.9 min on 16 vCPUs (Intel Xeon).", "r²SCAN DFPT Γ-point phonons, permittivity and Born charges with their ground state (2 atoms, 7×7×7 k-mesh, 8×8×8 k-mesh for the field's response in a reduced basis): 31 s on 4 vCPUs (Intel Xeon).", "Together these used 32 vCPU-minutes."]}}